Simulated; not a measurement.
{"formula": "Sn2GeSi", "space_group": "I-42d", "property": "Raman spectrum", "method": {"name": "harmonic modes at Γ, from force constants, Born charges and Raman tensors by perturbation theory in r²SCAN, with Placzek's formula for a powder's areas at 532 nm and 300 K, off resonance", "program": "The DFT code, with our own scripts for the modes, their symmetries and their areas", "known_error": "In our tests on 40 insulators, half of 110 measured Raman lines were met within 1.4%, and nine in ten within 7%."}, "notes": ["Strongest means of largest area. Widths aren't calculated, and a narrow line may stand taller.", "Only a few kinds of bond are examined in naming a mode's motion, so it may also stretch others.", "Polar modes are given at their transverse frequencies, with only the Raman area that is scattered within about 15 cm⁻¹ of those. Their longitudinal and oblique waves scatter at other frequencies, and are left out of the lines, the total and the shares.", "Stability away from Γ wasn't calculated.", "The values leave out spin–orbit coupling.", "The remaining notes are on the crystal's structure and ground state.", "The ground state's two gaps alone don't show whether spin–orbit coupling has inverted the bands.", "With spin–orbit coupling a gap in r²SCAN is usually too narrow, unless the bands are inverted, so it needn't be nearer the real one than the gap without."], "caution": "Some of these results are doubtful; see the notes after them.", "values": {"lines_allowed_by_symmetry": 13, "strongest_line_cm-1": null, "strongest_line_percent_of_area": null, "strongest_line_efficiency_1e-9_per_cm_per_sr": null, "total_efficiency_1e-9_per_cm_per_sr": null, "lines": [{"frequency_cm-1": 63, "symmetry": "E", "area_percent_of_strongest": null, "kinetic_energy_and_motion": "Sn 71%, Ge 24%"}, {"frequency_cm-1": 86, "symmetry": "E", "area_percent_of_strongest": null, "kinetic_energy_and_motion": "Sn 84%"}, {"frequency_cm-1": 93, "symmetry": "B1", "area_percent_of_strongest": null, "kinetic_energy_and_motion": "Sn 71%, Ge 23%"}, {"frequency_cm-1": 94, "symmetry": "B2", "area_percent_of_strongest": null, "kinetic_energy_and_motion": "Sn 75%, Ge 16%"}, {"frequency_cm-1": 149, "symmetry": "A1", "area_percent_of_strongest": null, "kinetic_energy_and_motion": "Sn 100%"}, {"frequency_cm-1": 207, "symmetry": "E", "area_percent_of_strongest": null, "kinetic_energy_and_motion": "Ge 77%, Sn 17%; stretches Sn–Ge"}, {"frequency_cm-1": 216, "symmetry": "B1", "area_percent_of_strongest": null, "kinetic_energy_and_motion": "Ge 76%, Sn 23%; stretches Sn–Ge"}, {"frequency_cm-1": 229, "symmetry": "B2", "area_percent_of_strongest": null, "kinetic_energy_and_motion": "Ge 62%, Sn 37%; stretches Sn–Ge"}, {"frequency_cm-1": 231, "symmetry": "E", "area_percent_of_strongest": null, "kinetic_energy_and_motion": "Ge 68%, Sn 31%; stretches Sn–Ge"}, {"frequency_cm-1": 321, "symmetry": "E", "area_percent_of_strongest": null, "kinetic_energy_and_motion": "Si 87%; stretches Sn–Si"}, {"frequency_cm-1": 336, "symmetry": "B1", "area_percent_of_strongest": null, "kinetic_energy_and_motion": "Si 94%; stretches Sn–Si"}, {"frequency_cm-1": 339, "symmetry": "B2", "area_percent_of_strongest": null, "kinetic_energy_and_motion": "Si 82%, Sn 17%; stretches Sn–Si"}, {"frequency_cm-1": 343, "symmetry": "E", "area_percent_of_strongest": null, "kinetic_energy_and_motion": "Si 85%; stretches Sn–Si"}], "optical_modes_by_where_symmetry_allows_them": {"Raman": "A1 + 3B1", "Raman and infrared": "3B2 + 6E", "neither Raman nor infrared": "2A2"}, "mean_electronic_permittivity": 17.81}, "structure": {"cell": {"a": 6.071, "c": 12.134}, "sites": [["Sn", "8d", 0.2558, 0.25, 0.125], ["Ge", "4a", 0, 0, 0], ["Si", "4b", 0, 0, 0.5]], "relaxed_in": "r²SCAN", "starting_structure": "a calculated one from the Alexandria database"}, "ground_state": {"method": "r²SCAN", "program": "dft", "energy_above_hull_meV_per_atom": 91, "magnetic_order": "none"}, "notes_on_the_results": {"notes": ["In r²SCAN the least direct gap is only 0.31 eV, under our limit of 0.7 eV, below which a response of third order depends strongly on the gap, and may not be converged. So the lines' areas are unsettled, and nothing that rests on them counts as a value.", "By the unsettled areas, the line of largest area, at 343 cm⁻¹ and of symmetry E, has an efficiency of 55858 × 10⁻⁹ per cm and steradian, and 24% of the area of all the transverse lines. Together, they have 230295 × 10⁻⁹ per cm and steradian.", "The line at 339 cm⁻¹ is 87% as strong as the strongest, so a small error could make them change places.", "With a least direct gap of only 0.31 eV in r²SCAN, the Raman strengths are rough, and in our test a gap of 1.2 eV gave ZnO the wrong strongest line. They grow fast as a gap narrows, so any error in the gap shows in them, and a laser of 2.33 eV that is near the real gap, or above it, gives other strengths, by resonance.", "The remaining notes are on the crystal's structure and ground state.", "In r²SCAN, a gap as narrow as this crystal's is often half the real one, or less."]}, "run_times": {"this_property": ["r²SCAN DFPT Γ-point phonons, permittivity and Born charges with their ground state (8 atoms, 200 k-points, further k-points of its own for the field's response): 2.1 min on 16 vCPUs (AMD EPYC).", "r²SCAN DFPT Raman tensors and χ⁽²⁾ with their ground state (8 atoms, 4×4×4 k-mesh, 9×9×9 k-mesh for the density and further k-points of its own for the field's response): 18 min on 16 vCPUs (AMD EPYC).", "Together these used 5.5 vCPU-hours."]}}